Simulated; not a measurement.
{"formula": "YBiV2O8", "space_group": "I-4m2", "property": "refractive index and optical absorption", "method": {"name": "r²SCAN by independent particles, moved to HSE06's gap, without excitons, local fields, phonons or spin–orbit coupling", "program": "dft", "known_error": "In our tests on 54 crystals with direct gaps over 1.2 eV, it missed the refractive index measured below the gap by 3% on average, while Abbe numbers were about a quarter too high, and absorption near the edge was often only half the measured."}, "notes": ["If p, d or f levels of Bi form a band edge, spin–orbit coupling mixes them, which can brighten a weak or forbidden transition, though not one that parity forbids.", "The onsets share the error of HSE06's gap. In our tests on 35 oxides of early transition metals to which it gave over 4 eV, HSE06's gap was always wider than the measured one, mostly an edge of absorption, by 1.0 eV on average.", "Coordinates of k are in the reciprocal axes of the conventional cell."], "caution": "Some of these results are doubtful; see the notes after them.", "structure": {"cell": {"a": 7.219, "c": 6.362}, "sites": [["Y", "2a", 0, 0, 0], ["Bi", "2c", 0, 0.5, 0.25], ["V", "2b", 0, 0, 0.5], ["V", "2d", 0, 0.5, 0.75], ["O", "8i", 0.1795, 0, 0.6749], ["O", "8i", 0.3148, 0, 0.0816]], "relaxed_in": "r²SCAN", "starting_structure": "a calculated one from the Materials Project"}, "values": {"refractive_index_at_long_wavelengths": 2.16, "electronic_permittivity": 4.68, "refractive_index_at_589_nm": 2.24, "refractive_index_at_589_nm_by_polarisation": {"across c": 2.16, "along c": 2.38}, "birefringence_at_long_wavelengths": 0.199, "birefringence_at_589_nm": 0.223, "abbe_number": 22, "onset_of_direct_absorption_at_1_per_μm_eV": 4.39, "onset_above_band_gap_eV": 0.33, "onset_of_direct_absorption_at_10_per_μm_eV": 4.41, "direct_absorption_at_589_nm_per_μm": 0, "efficiency_of_an_ideal_solar_cell_0.5_μm_thick_by_direct_absorption_percent": 0.0}, "ground_state": {"method": "r²SCAN", "program": "dft", "energy_above_hull_meV_per_atom": 5, "magnetic_order": "none"}, "notes_on_the_results": {"notes": ["Every transition is moved up by 0.99 eV, which makes the least direct gap 4.39 eV, as in HSE06. The band gap in HSE06 is 4.05 eV, and without phonons nothing is absorbed between the two.", "The transition across r²SCAN's least direct gap, at a point near k = (0.45, 0.38, 0.5), is weak: its Kane energy 2|p|²/m is 0.85 eV, as a mean over polarisations (0.24 across c and 2.1 along c). The first transition at that point whose mean Kane energy is 1 eV or more lies 1.08 eV higher. But absorption is strong just above that gap, so the transition across the least direct gap doesn't describe the edge.", "Up to 11 eV, the mean ε₂, smoothed, has peaks of 3.9 at 4.8 eV, 5.3 at 5.5 eV, 5.6 at 6.1 eV and 7.1 at 8.6 eV.", "Spin–orbit coupling, which is left out, narrows the least direct gap by 0.37 eV, and may move the onsets by as much.", "The remaining notes are on the crystal's structure and ground state.", "Without spin–orbit coupling, a wide gap in r²SCAN of an oxide of Bi is typically within about 10% of the measured edge of absorption."]}, "run_times": {"this_property": ["HSE06 single point with band energies (12 atoms, 3×3×3 k-mesh, bands at 7 k-points): 18 s on 16 vCPUs (AMD EPYC).", "r²SCAN single point with independent-particle optics, 2 runs (12 atoms, 5×5×5 k-mesh): 16 s (1 k-point for the optics, 35 empty bands) and 88 s (52 empty bands) on 4 vCPUs (AMD EPYC).", "Together these used 12 vCPU-minutes."]}}